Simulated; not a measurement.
{"formula": "V0.75Mg0.25B2", "space_group": "P6/mmm", "property": "random alloy", "of": {"alloy": "V1-xMgxB2", "x": 0.25}, "method": {"name": "r²SCAN on a special quasirandom cell of 60 atoms, at 0 K and without the entropy of mixing", "program": "The DFT code, and icet 4.0 for the arrangement", "known_error": "We have no test on such alloys, and in our tests on eight alloys of two metals, the mixing energy missed the measured or fitted one by 17 meV per atom on average, and by 48 in Cu–Au."}, "notes": ["Neither end member was found to have moments, and the cell was calculated without spin.", "The distances are means over each shared site's 12 nearest atoms.", "The formation energy is relative to hcp Mg, bcc V and α-rhombohedral B.", "Our list of phases has no other structure of this formula, so none was compared."], "values": {"mixing_energy_meV_per_atom": 5.3, "interaction_parameter_eV_per_shared_site": 0.086, "formation_energy_eV_per_atom": -0.621, "density_g_per_cm3": 4.53, "volume_Å3_per_atom": 8.05, "volume_above_vegards_law_percent": -1.6, "mean_nearest_neighbour_distances_Å": {"V–B": 2.32, "Mg–B": 2.34}}, "structure": {"cell": {"a": 2.989, "c": 3.124}, "sites": [[{"V": 0.75, "Mg": 0.25}, "1a", 0, 0, 0], ["B", "2d", "1/3", "2/3", 0.5]], "relaxed_in": "r²SCAN", "starting_structure": "one between the relaxed VB2 and MgB2, both begun in the structure of VB2, which is a measured one from the Crystallography Open Database"}, "ground_state": {"method": "r²SCAN", "program": "dft", "energy_above_hull_meV_per_atom": 22}, "notes_on_the_results": {"notes": ["Among measured and predicted phases the hull is of MgV2B6 (R-3m) and VB2 (P6/mmm), and lies 17 meV per atom below the end members in this structure, from which the mixing energy is taken.", "The mixing energy takes the end members on the cell's own k-points, and would be 5.1 meV per atom with them on their usual meshes. In our tests on small cells of metals, the k-points left errors of up to 4 meV per atom in the mixing energy.", "The structure is the supercell's average, in VB2's symmetry, and the atoms lie up to 0.09 Å from its sites. A learned potential took the relaxation's first steps, and DFT finished it."]}, "run_times": {"this_property": ["r²SCAN single point, 14 runs: from 3 s (3 atoms, 8×8×8 k-mesh, spin-polarised) to 11 s (3 atoms, 4,320 k-points) on 4 vCPUs, summing to 70 s.", "r²SCAN single point (60 atoms, 6×6×6 k-mesh): 2.4 min on 16 vCPUs (AMD EPYC).", "r²SCAN relaxation, 5 runs (3 atoms): from 5 s (1,584 k-points, 5 steps) to 13 s (22×22×22 k-mesh, 5 steps) on 4 vCPUs, summing to 36 s.", "r²SCAN relaxation, 2 runs: 6 s (3 atoms, 9,196 k-points, 7 steps) and 1.9 min (60 atoms, 96 k-points, 5 steps) on 16 vCPUs (AMD EPYC).", "r²SCAN single point with band energies, 2 runs (3 atoms): 5 s (13×13×13 k-mesh, bands at 632 k-points) and 6 s (1,859 k-points, bands at 500 k-points) on 4 vCPUs (AMD EPYC).", "The learned potential PET-MAD, first guess at the structure, which DFT may not use (3 atoms): 14 s on 4 vCPUs (AMD EPYC).", "The learned potential PET-MAD, relaxations of the shaken end members, with the choice of their supercell (60 atoms): 42 s on 4 vCPUs (AMD EPYC).", "icet and the learned potential PET-MAD, search for a special quasirandom structure, and its relaxation to start DFT from (60 atoms): 34 s on 4 vCPUs (AMD EPYC).", "Together these used 84 vCPU-minutes.", "Its runs, timed or not, include those on its pure end members."]}}